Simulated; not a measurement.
{"formula": "K3Y2HfS6", "space_group": "C2/m", "property": "relaxed structure and formation energy", "method": {"name": "r²SCAN", "program": "dft", "known_error": "On compounds other than oxides and halides in our tests, it missed measured formation enthalpies by 0.06 eV per atom and volumes by 1.6% on average. Its competing phases and elements may have used any of our builds. Put on one zero, their energies agreed within 0.13 meV per atom in nine of ten, but about one magnetic run in fifty ended in another state."}, "notes": ["A learned potential took the relaxation's first steps, and DFT finished it. No distortion of lower symmetry was looked for, except any that an order of spins or orbitals brings, so the crystal may be unstable against one.", "The values with spin–orbit coupling rest on a further run, with no atom moved. All the others leave it out.", "The hull is built from a list of measured and predicted phases of these elements, in the same method. Most of those were relaxed by a learned potential and then loosely by DFT, which in a few left the potential's cell as it was.", "In our tests the cohesive energies of 22 transition metals missed by 0.4 eV per atom on average, and a compound carries its elements' errors in proportion.", "The states at the Fermi level are averaged over about 0.1 eV.", "A label such as K1 counts that element's sites, in the structure's order.", "Our list of phases has no other structure of this formula, so none was compared."], "values": {"formation_energy_eV_per_atom": -1.997, "energy_above_hull_meV_per_atom": 34, "cohesive_energy_eV_per_atom": 4.9, "band_gap_eV": 0.0, "states_at_fermi_level_per_eV_per_atom": 0.35, "unenhanced_sommerfeld_coefficient_mJ_per_K2_per_mol_of_atoms": 0.82, "density_g_per_cm3": 3.77, "volume_Å3_per_atom": 24.47, "magnetic_order": "none", "formation_energy_with_spin_orbit_eV_per_atom": -1.996, "band_gap_with_spin_orbit_eV": 0.0, "states_at_fermi_level_with_spin_orbit_per_eV_per_atom": 0.34, "dimensions_of_bonding": 3, "is_polar": false, "nearest_neighbours_Å": {"Hf–S": 2.61, "Y–S": 2.76, "K–S": 3.11}, "neighbours": {"K1": "6 S (4 at 3.11 and 2 at 3.23 Å) [KS₆ octahedron, angles 74 to 106°]", "K2": "6 S (2 at 3.11, 2 at 3.13 and 2 at 3.21 Å) [KS₆ octahedron, angles 73 to 104°]", "Y": "6 S at 2.76 Å [YS₆ octahedron, angles 83 to 94°]", "Hf": "6 S at 2.61 Å [HfS₆ octahedron]", "S1": "1 Hf at 2.61 Å, 2 Y at 2.76 Å and 3 K (2 at 3.13 and 1 at 3.23 Å)", "S2": "1 Hf at 2.61 Å, 2 Y at 2.76 Å and 3 K (2 at 3.11 and 1 at 3.21 Å)"}, "shortest_distances_of_other_pairs_Å": {"K–K": 3.88, "Y–Y": 3.92, "Y–Hf": 3.93}, "lowest_mixture_of_other_formulas": [{"formula": "KYS2", "space_group": "R-3m", "share_of_atoms": 0.667, "formation_energy_eV_per_atom": -2.189, "structure_is_from": "the Materials Project"}, {"formula": "K2HfS3", "space_group": "P6_3/mcm", "share_of_atoms": 0.25, "formation_energy_eV_per_atom": -1.723, "structure_is_by_analogy": true}, {"formula": "HfS", "space_group": "P-6m2", "share_of_atoms": 0.083, "formation_energy_eV_per_atom": -1.689, "structure_is_from": "the Materials Project"}], "energy_above_that_mixture_meV_per_atom": 34}, "structure": {"cell": {"a": 6.803, "b": 11.782, "c": 7.671, "beta": 107.23}, "sites": [["K", "2a", 0, 0, 0], ["K", "4g", 0, 0.3297, 0], ["Y", "4h", 0, 0.1663, 0.5], ["Hf", "2d", 0, 0.5, 0.5], ["S", "4i", 0.2513, 0, 0.7023], ["S", "8j", 0.2255, 0.3417, 0.7015]], "relaxed_in": "r²SCAN", "before_relaxation": {"source": "a calculated one from the Alexandria database", "space_group": "C2/m", "cell": {"a": 6.822, "b": 11.817, "c": 7.731, "beta": 107.16}, "sites": [["K", "2a", 0, 0, 0], ["K", "4g", 0, 0.3299, 0], ["Y", "4h", 0, 0.1664, 0.5], ["Hf", "2d", 0, 0.5, 0.5], ["S", "4i", 0.2517, 0, 0.7014], ["S", "8j", 0.225, 0.342, 0.7007]]}}, "notes_on_the_results": {"notes": ["Through its 6 S, Y shares edges with 3 Y and 3 Hf. Through its 6 S, Hf shares edges with 6 Y. That count leaves out K.", "The formation energy is relative to bcc K, hcp Y (ferromagnetic in r²SCAN, unlike the real metal; the moments lower that metal by about 40 meV per Y atom), hcp Hf and orthorhombic S₈.", "No lower state came from starting with parallel spins. The first, coarse run had moments, which died in the relaxation.", "Its Fermi level lies about 0.4 eV above a gap of about 2.4 eV, with 1 electron between them for every 12 atoms."]}, "run_times": {"relaxation_and_ground_state": ["The learned potential PET-MAD, first guess at the structure, which DFT may not use (12 atoms): 13 s on 4 vCPUs (AMD EPYC).", "r²SCAN single point, 2 runs (12 atoms): 14 s (5×5×5 k-mesh, light settings) and 24 s (40 k-points, spin-polarised) on 4 vCPUs (Intel Xeon).", "r²SCAN single point, 3 runs (12 atoms): from 11 s (360 k-points) to 13 s (5×5×5 k-mesh, spin-polarised, light settings) on 16 vCPUs (Intel Xeon), summing to 37 s.", "r²SCAN relaxation, 2 runs (12 atoms, 180 k-points, spin-polarised, 4 steps): 29 to 48 s each on 16 vCPUs.", "r²SCAN single point with band energies (12 atoms, 180 k-points, bands at 226 k-points): 36 s on 16 vCPUs (AMD EPYC).", "r²SCAN single point with density of states (12 atoms, 63 k-points, 504-point k-mesh for the density of states): 14 s on 16 vCPUs (Intel Xeon).", "r²SCAN+SOC single point with density of states (12 atoms, 63 k-points, 504-point k-mesh for the density of states): 38 s on 16 vCPUs (Intel Xeon).", "Together these used 57 vCPU-minutes."]}}